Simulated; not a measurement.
{"material": "Pt₃In on O-terminated diamond(001)", "family": "contacts to diamond", "design": {"semiconductor": "diamond", "face": "(001)", "contact": "Pt3In", "termination": "O"}, "name": "Pt₃In on O-terminated diamond(001)", "semiconductor": "diamond", "semiconductor_face": "(001)", "contact": "Pt3In", "contact_structure": "relaxed from COD 9009698", "contact_space_group": "Pm-3m", "spin": "none, so any magnetic order is left out", "terminating_element": "O", "segregated_element": null, "method": "Periodic cells of alternating semiconductor and contact, each with two interfaces and its own orientation of the contact, which takes the strain. The learned potential PET-MAD chose each cell's endings and arrangement. Our DFT code then relaxed all but the semiconductor's middle in r²SCAN (PAW, 480 eV). A barrier joins r²SCAN's Fermi level to the bulk's HSE06 band edges through the electrostatic potential in that middle, with spin–orbit coupling in the valence edge. It and the interface energy are means of the cell's two interfaces. The interface energy is against the bulk semiconductor and the strained contact, whose strain energy is the learned potential's, at the chemical potentials given, which are in the middle of any range that is left free, and against the pure element for any added atoms. That with no reservoir has each cell at the potentials that favour it least, of those that the two crystals allow. A relaxation has settled once its forces are under 0.12 eV/Å and the next step promises under 0.03 eV, or once they are under 0.35 eV/Å and two steps have gained under 0.03 eV.", "check_against_measurements": {"summary": "This method failed its comparison with measurements on such contacts. Against published hole barriers of 38 contacts on bare or terminated diamond, it was 0.62 eV off (root mean square), and 0.31 eV too high on average. The difference between two contacts or terminations was 0.66 eV off, which ties with the 0.67 eV of predicting none. Compounds and interface energies are unchecked. That comparison came before terminated faces were made to keep their order, and a rerun of most of those cases was no better. The calculated gap is 5.30 eV, against a measured 5.47 (as quoted by Baumann and Nemanich, Journal of Applied Physics 83, 2072, 1998). So these values are this method's, and aren't known to be a real contact's.", "properties": {}}, "notes": ["with one cell, the barrier is that of the arrangement found, and another search could give a different one", "the interface energy includes the added atoms' binding, against their own gas or crystal, so it can be negative", "every interface is clean and at 0 K; the search lets the outer 3 to 4 Å of each crystal mix, which for a reactive metal can take up most or all of the contact, as that may be only 11 Å thick", "the search is short and can miss the lowest arrangement, and the barriers have no image lowering or band bending", "the k-mesh is shifted to leave out the zone's centre, so states at a band's very edge aren't sampled; a negative barrier means that the Fermi level lies in the band, and its size is rough", "VASP supplied the band edges' small steps from the k-mesh to the true extrema, and the spin–orbit shift", "each face has one terminating atom for each of its outer atoms, and the search favoured arrangements that keep that layer on it under the contact"], "electron_barrier_eV": 1.59, "hole_barrier_eV": 3.71, "hse06_band_gap_eV": 5.3, "interface_energy_J_per_m2": -0.37, "interface_energy_with_no_reservoir_J_per_m2": 0.07, "values_are": "means over the cells", "cells_without_a_result": 0, "barrier_standard_error_eV": 0.52, "barrier_standard_error_is": "from the 0.52 eV by which such a contact's cells usually scatter", "chemical_potentials_against_the_elements_eV": {"C": 0.0, "Pt": -0.29, "In": -0.87}, "cells": [{"contact_face": "(100)", "contact_strains_percent": [-0.8, -0.8], "area_angstrom2": 31.7, "formula": "C105In8O10Pt18", "electron_barrier_eV": 1.59, "hole_barrier_eV": 3.71, "interface_energy_J_per_m2": -0.37, "k_mesh": [6, 6, 1], "largest_force_eV_per_angstrom": 0.231, "relaxation_settled": true, "thickest_mixed_layer_angstrom": 0.0, "contact_atoms": 26, "contact_atoms_over_3.6_angstrom_from_the_semiconductors": 26, "structure_from_the_learned_potential": {"lattice_angstrom": [[2.518, 5.035, 0.0], [-5.035, 2.518, 0.0], [-1.252, 3.722, 37.255]], "species": ["Pt", "Pt", "Pt", "Pt", "Pt", "In", "In", "O", "O", "O", "O", "O", "C", "C", "C", "C", "C", "C", "C", "C", "C", "C", "C", "C", "C", "C", "C", "C", "C", "C", "C", "C", "C", "C", "C", "C", "C", "C", "C", "C", "C", "C", "C", "C", "C", "C", "C", "C", "C", "C", "C", "C", "C", "C", "C", "C", "C", "C", "C", "C", "C", "C", "C", "C", "C", "C", "C", "C", "C", "C", "C", "C", "C", "C", "C", "C", "C", "C", "C", "C", "C", "C", "C", "C", "C", "C", "C", "C", "C", "C", "C", "C", "C", "C", "C", "C", "C", "C", "C", "C", "C", "C", "C", "C", "C", "C", "C", "C", "C", "C", "C", "C", "C", "C", "C", "C", "C", "O", "O", "O", "O", "O", "In", "In", "Pt", "Pt", "Pt", "Pt", "Pt", "In", "In", "Pt", "Pt", "Pt", "Pt", "Pt", "Pt", "In", "In", "Pt", "Pt"], "cartesian_positions_angstrom": [[-1.894, 1.885, -14.572], [-4.458, 3.167, -14.572], [-3.182, 5.729, -14.574], [-0.618, 4.449, -14.578], [-2.535, 3.809, -12.704], [-1.276, 6.324, -12.597], [-0.02, 2.55, -12.584], [-0.001, 3.78, -9.694], [0.001, 6.289, -9.693], [-0.002, 1.254, -9.701], [-2.511, 6.294, -9.682], [-2.519, 3.768, -9.683], [-1.257, 1.253, -8.87], [-1.265, 3.769, -8.868], [1.253, 3.772, -8.871], [-3.78, 3.771, -8.868], [-1.254, 6.292, -8.865], [-3.774, 2.512, -8.003], [1.261, 5.028, -8.007], [1.26, 2.511, -8.006], [-1.254, 2.512, -8.008], [-1.258, 5.028, -8.006], [-2.514, 2.515, -7.119], [-2.514, 5.031, -7.12], [0.002, 2.517, -7.114], [-0.0, 5.031, -7.116], [-2.518, 7.548, -7.116], [-0.0, 1.254, -6.232], [-2.512, 3.776, -6.231], [-0.001, 6.291, -6.229], [-2.517, 6.29, -6.231], [-0.003, 3.773, -6.231], [-1.259, 6.284, -5.344], [-3.777, 3.778, -5.344], [-1.257, 3.774, -5.339], [1.258, 3.77, -5.341], [-1.257, 1.255, -5.34], [-1.256, 2.518, -4.452], [-1.258, 5.03, -4.449], [-3.778, 5.03, -4.445], [-3.779, 2.51, -4.458], [1.259, 5.03, -4.45], [0.0, 5.036, -3.561], [-2.518, 2.518, -3.561], [-2.518, 5.036, -3.561], [0.0, 0.0, -3.561], [0.0, 2.518, -3.561], [0.0, 6.294, -2.67], [-2.518, 3.777, -2.67], [-2.518, 6.294, -2.67], [0.0, 1.259, -2.67], [0.0, 3.777, -2.67], [1.259, 3.777, -1.78], [-1.259, 1.259, -1.78], [-1.259, 3.777, -1.78], [-1.259, 6.294, -1.78], [-3.777, 3.777, -1.78], [1.259, 5.036, -0.89], [-1.259, 2.518, -0.89], [-1.259, 5.036, -0.89], [-3.777, 2.518, -0.89], [1.259, 2.518, -0.89], [-2.518, 5.036, 0.0], [0.0, 0.0, 0.0], [0.0, 2.518, 0.0], [0.0, 5.036, 0.0], [-2.518, 2.518, 0.0], [-2.518, 6.294, 0.89], [0.0, 1.259, 0.89], [0.0, 3.777, 0.89], [-2.518, 1.259, 0.89], [-2.518, 3.777, 0.89], [-1.259, 3.777, 1.78], [-1.259, 6.294, 1.78], [-3.777, 3.777, 1.78], [1.259, 3.777, 1.78], [-1.259, 1.259, 1.78], [-1.259, 5.036, 2.67], [-3.777, 2.518, 2.67], [1.259, 2.518, 2.67], [1.259, 5.036, 2.67], [-1.259, 2.518, 2.67], [0.0, 2.518, 3.561], [0.0, 5.036, 3.561], [-2.518, 2.518, 3.561], [-2.518, 5.036, 3.561], [0.0, 0.0, 3.561], [-2.51, 6.293, 4.449], [0.005, 3.778, 4.452], [-2.511, 3.778, 4.45], [0.005, 1.257, 4.445], [-2.513, 1.26, 4.445], [1.265, 3.776, 5.335], [-1.254, 3.773, 5.335], [-3.772, 3.777, 5.332], [-1.253, 1.258, 5.332], [-1.252, 6.291, 5.334], [-1.249, 2.515, 6.218], [-1.256, 5.034, 6.222], [1.266, 5.035, 6.222], [1.261, 2.516, 6.222], [-3.77, 2.517, 6.222], [0.007, 5.03, 7.108], [0.006, 2.52, 7.109], [-2.509, 2.52, 7.106], [-2.517, 5.036, 7.106], [2.523, 5.036, 7.109], [-2.508, 6.292, 7.996], [0.008, 1.26, 8.004], [0.012, 6.298, 8.0], [0.009, 3.774, 7.998], [-2.507, 3.782, 8.001], [-1.248, 1.259, 8.866], [-1.253, 6.301, 8.855], [-3.763, 3.783, 8.862], [-1.247, 3.779, 8.864], [1.265, 3.786, 8.858], [1.27, 5.038, 9.682], [-1.241, 5.048, 9.681], [-1.25, 2.521, 9.69], [-3.76, 5.04, 9.683], [-3.768, 2.519, 9.678], [-0.01, 2.498, 12.565], [-1.27, 6.274, 12.58], [1.248, 5.015, 12.683], [-4.385, 3.141, 14.552], [-0.674, 4.369, 14.552], [-3.147, 5.61, 14.552], [-1.912, 1.901, 14.552], [-1.27, 6.274, 16.588], [-0.011, 2.497, 16.59], [-2.529, 3.755, 16.568], [1.248, 5.013, 16.604], [-4.414, 3.127, 18.616], [-0.646, 4.382, 18.616], [-1.902, 1.87, 18.617], [-3.157, 5.638, 18.618], [-1.27, 6.272, 20.642], [-0.012, 2.497, 20.644], [-2.529, 3.755, 20.667], [1.248, 5.012, 20.63]]}, "structure_relaxed_in_r2scan": {"lattice_angstrom": [[2.518, 5.035, 0.0], [-5.035, 2.518, 0.0], [-1.274, 3.734, 38.171]], "species": ["Pt", "Pt", "Pt", "Pt", "Pt", "In", "In", "O", "O", "O", "O", "O", "C", "C", "C", "C", "C", "C", "C", "C", "C", "C", "C", "C", "C", "C", "C", "C", "C", "C", "C", "C", "C", "C", "C", "C", "C", "C", "C", "C", "C", "C", "C", "C", "C", "C", "C", "C", "C", "C", "C", "C", "C", "C", "C", "C", "C", "C", "C", "C", "C", "C", "C", "C", "C", "C", "C", "C", "C", "C", "C", "C", "C", "C", "C", "C", "C", "C", "C", "C", "C", "C", "C", "C", "C", "C", "C", "C", "C", "C", "C", "C", "C", "C", "C", "C", "C", "C", "C", "C", "C", "C", "C", "C", "C", "C", "C", "C", "C", "C", "C", "C", "C", "C", "C", "C", "C", "O", "O", "O", "O", "O", "In", "In", "Pt", "Pt", "Pt", "Pt", "Pt", "In", "In", "Pt", "Pt", "Pt", "Pt", "Pt", "Pt", "In", "In", "Pt", "Pt"], "cartesian_positions_angstrom": [[-1.87, 1.865, -15.205], [-4.438, 3.148, -15.205], [-3.155, 5.716, -15.205], [-0.587, 4.432, -15.205], [-2.512, 3.79, -13.34], [-1.254, 6.308, -13.258], [0.005, 2.531, -13.255], [-0.003, 3.779, -9.683], [0.006, 6.288, -9.684], [-0.001, 1.25, -9.683], [-2.52, 6.298, -9.682], [-2.521, 3.782, -9.682], [-1.256, 1.258, -8.876], [-1.262, 3.779, -8.877], [1.256, 3.776, -8.878], [-3.777, 3.776, -8.877], [-1.256, 6.295, -8.884], [-3.776, 2.516, -8.008], [1.257, 5.034, -8.008], [1.258, 2.518, -8.007], [-1.258, 2.518, -8.008], [-1.259, 5.038, -8.008], [-2.519, 2.519, -7.117], [-2.517, 5.036, -7.117], [0.0, 2.518, -7.116], [-0.001, 5.037, -7.114], [-2.519, 7.553, -7.117], [-0.001, 1.259, -6.23], [-2.517, 3.777, -6.23], [-0.001, 6.297, -6.229], [-2.517, 6.295, -6.23], [-0.0, 3.777, -6.229], [-1.26, 6.293, -5.338], [-3.777, 3.778, -5.34], [-1.258, 3.777, -5.338], [1.26, 3.776, -5.341], [-1.26, 1.259, -5.338], [-1.26, 2.518, -4.449], [-1.258, 5.035, -4.448], [-3.776, 5.036, -4.45], [-3.776, 2.519, -4.451], [1.259, 5.034, -4.451], [0.0, 5.036, -3.561], [-2.518, 2.518, -3.561], [-2.518, 5.036, -3.561], [0.0, 0.0, -3.561], [0.0, 2.518, -3.561], [0.0, 6.294, -2.67], [-2.518, 3.777, -2.67], [-2.518, 6.294, -2.67], [0.0, 1.259, -2.67], [0.0, 3.777, -2.67], [1.259, 3.777, -1.78], [-1.259, 1.259, -1.78], [-1.259, 3.777, -1.78], [-1.259, 6.294, -1.78], [-3.777, 3.777, -1.78], [1.259, 5.036, -0.89], [-1.259, 2.518, -0.89], [-1.259, 5.036, -0.89], [-3.777, 2.518, -0.89], [1.259, 2.518, -0.89], [-2.518, 5.036, 0.0], [0.0, 0.0, 0.0], [0.0, 2.518, 0.0], [0.0, 5.036, 0.0], [-2.518, 2.518, 0.0], [-2.518, 6.294, 0.89], [0.0, 1.259, 0.89], [0.0, 3.777, 0.89], [-2.518, 1.259, 0.89], [-2.518, 3.777, 0.89], [-1.259, 3.777, 1.78], [-1.259, 6.294, 1.78], [-3.777, 3.777, 1.78], [1.259, 3.777, 1.78], [-1.259, 1.259, 1.78], [-1.259, 5.036, 2.67], [-3.777, 2.518, 2.67], [1.259, 2.518, 2.67], [1.259, 5.036, 2.67], [-1.259, 2.518, 2.67], [0.0, 2.518, 3.561], [0.0, 5.036, 3.561], [-2.518, 2.518, 3.561], [-2.518, 5.036, 3.561], [0.0, 0.0, 3.561], [-2.518, 6.295, 4.449], [-0.001, 3.777, 4.45], [-2.518, 3.776, 4.451], [0.0, 1.259, 4.45], [-2.52, 1.259, 4.449], [1.259, 3.775, 5.339], [-1.259, 3.78, 5.341], [-3.777, 3.777, 5.34], [-1.26, 1.257, 5.337], [-1.26, 6.294, 5.339], [-1.257, 2.518, 6.225], [-1.26, 5.038, 6.23], [1.254, 5.035, 6.229], [1.259, 2.517, 6.229], [-3.778, 2.517, 6.229], [-0.004, 5.036, 7.118], [0.0, 2.518, 7.114], [-2.516, 2.519, 7.112], [-2.519, 5.034, 7.116], [2.515, 5.036, 7.114], [-2.514, 6.294, 8.006], [0.002, 1.259, 8.006], [0.002, 6.297, 8.007], [0.003, 3.776, 8.008], [-2.516, 3.776, 8.007], [-1.256, 1.257, 8.879], [-1.256, 6.292, 8.881], [-3.775, 3.778, 8.878], [-1.257, 3.777, 8.878], [1.263, 3.777, 8.879], [1.264, 5.034, 9.689], [-1.256, 5.033, 9.69], [-1.254, 2.519, 9.688], [-3.769, 5.034, 9.69], [-3.781, 2.517, 9.686], [-0.01, 2.49, 13.103], [-1.269, 6.266, 13.104], [1.249, 5.008, 13.19], [-4.377, 3.132, 15.048], [-0.678, 4.364, 15.048], [-3.144, 5.598, 15.049], [-1.911, 1.898, 15.049], [-1.269, 6.266, 17.023], [-0.01, 2.489, 17.024], [-2.528, 3.748, 16.998], [1.249, 5.006, 17.001], [-4.422, 3.116, 19.006], [-0.633, 4.379, 19.006], [-1.896, 1.853, 19.006], [-3.159, 5.642, 19.005], [-1.269, 6.265, 20.988], [-0.01, 2.489, 20.988], [-2.528, 3.748, 21.017], [1.249, 5.006, 21.012]]}}], "notes_on_the_results": {"notes": ["the search could add or remove atoms at the chemical potentials given, as if from a reservoir, and the interface energy includes what that gained; had the two crystals been their only source, with pure elements left over, the same cells would give 0.07 J/m², or less if those elements reacted in turn"]}, "run_times": ["structure search with the learned potential PET-MAD (141 atoms): 869 s on 16 vCPUs (AMD EPYC).", "r²SCAN relaxation in our DFT code (141 atoms): 584 s on 16 vCPUs (Intel Xeon).", "r²SCAN single point in our DFT code (141 atoms): 595 s on 16 vCPUs (Intel Xeon)."]}